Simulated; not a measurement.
{"fragment": "H", "formula": "H", "covered_by": "O*, 20 in the cell, or 14.8 a nm²", "face": "Mo₃Si(110)", "about": "Part of a network of reactions for the thermal atomic layer deposition of Mo3Si on itself. The slab was cut from the crystal at rev-vdW-DF2's lattice (a = 4.891 Å), and is 6.7 Å thick, with its lowest 44% of atoms held and Si outermost. In rev-vdW-DF2 it had the lowest surface energy of 15 endings of 5 low-index faces that aren't polar, each in its smallest cell, at chemical potentials midway between those of the film's equilibria with its two neighbouring solids. In rev-vdW-DF2's tests of this slab with Cl, CO and an adatom, a finer k-mesh than the energies' moved an energy of adsorption by up to 0.008 eV (0.5%), a wider cell (where the site was the same) by 0.005 eV (0.3%), and more held layers by 0.05 eV (3.1%), where the percentages are of those energies' mean size.", "method": "Plane-wave PAW DFT in our DFT code. rev-vdW-DF2 made the structures and vibrations, from starts that learned potentials proposed, and r²SCAN+rVV10, optB88-vdW and RPBE are single points on those structures. optB88-vdW is close kin to rev-vdW-DF2, so their agreement shows little. RPBE has no dispersion, so it binds large fragments too weakly, to the slab and to each other. A star marks what is adsorbed. Energies are electronic, with no zero-point energy unless they say so. PET-MAD ran with D3 dispersion. The slab is Mo48Si24, with its lowest 32 atoms held, in a cell of 1.35 nm² by 22.5 Å, with a dipole correction. Its k-mesh is 2×2 shifted for structures and 3×3 shifted for energies, which are extrapolated from a Gaussian smearing of 0.2 eV. Each energy had a search for lower electronic states. rev-vdW-DF2's also tested for a magnet, and the other methods have spin only where it found one. In a bond or a structure the slab's atoms are marked (s) and the layer's (l), and z is from the slab's highest atom under the layer alone. Atoms count as bonded within 1.22 times the sum of their covalent radii plus 0.1 Å, and hollows of different stacking aren't told apart. Wavenumbers are with the slab held still, so by the reduced mass the stretch of a bond to one of its atoms is too low, by up to about half where that atom is much the lighter. The layer is held still too, so the stretch of a heavy atom's bond to one of its light atoms can be several times too low. The layer's copies are spectators, and whatever the equation names is added to them. Every structure has that same count, which stay whole on the slab but are arranged anew, and its energy is taken against the layer alone, as its own search arranged it, which needn't be the lowest way. What is added can squeeze the spectators into the rest of a small cell, which can cost more than on a wide face at this coverage. Only a metal atom that is added, bare or in a complex, may bond to spectators, and not if one of its ligands is their like. Any other bond to one counts as another species, and so as another step. Whether such a layer would form, or last at a process's temperature, isn't tested here.", "the_layer_alone_in_rev-vdW-DF2": {"copies_by_their_bonds": {"O to 2 Mo and 1 Si": 14, "O to 1 Mo and 1 Si": 4, "O to 2 Si": 2}, "it_rebuilds_the_face": "It moves atoms of the slab by up to about 1.1 Å."}, "known_errors": ["Against 9 binding energies of H, O and small molecules on Ru, Rh and Ir, derived from measurements, the mean absolute error was 0.33 eV (29% of the mean size) in rev-vdW-DF2, 0.49 (43%) in r²SCAN+rVV10, 0.33 (29%) in optB88-vdW and 0.29 (25%) in RPBE. In rev-vdW-DF2, all of them were too strong. RPBE's error is mostly that of NH₃ and two alkanes, which it binds too weakly or not at all. In rev-vdW-DF2, 7 differences between them of over 0.2 eV (0.61 on average) were 25% off, and 100% had the right sign. So rev-vdW-DF2 missed our pass mark (0.2 eV and 25%, with differences under 50% off and 85% right in sign). Trends between faces are barely tested. No measured case had a halogen, a precursor or a large ligand, or was on Mo or a compound.", "That check is of clean faces. Among spectators only two values were checked, water's binding among O on Ru and CO's barrier to burning among O on Rh (with 0.44 of a layer, against the measured 0.5), and the mean absolute error was 0.18 eV (20% of the mean size) in rev-vdW-DF2, 0.33 (37%) in r²SCAN+rVV10, 0.18 (21%) in optB88-vdW and 0.27 (30%) in RPBE. These are too few for a pass.", "A lower arrangement may exist. A fragment that is no step's reactant has seldom had such a start.", "Of 161 random states and tops on covered faces, a search twice as long from another seed found one lower by over 0.1 eV for 29 (18%), by 1.12 eV at most, and only a higher one for 25. It found one for 1 of the 2 that had none.", "In 14 random cases with no spin in the narrower cells, VASP's r²SCAN+rVV10 gave the saddles' heights over their two ends within 0.008 eV of this program's on average (1.0% of their mean size), and 0.04 eV at worst."], "search": "The learned potential PET-MAD relaxed 120 starts, and then 96 changes to the lowest. Some were set aside, as one of the slab's atoms left its site (11 starts); it bonded to a spectator (10 starts); two spectators came within bonding distance (2 starts). Another learned potential relaxed the lowest again. DFT relaxed 2 of the proposed structures.", "reaction": "0.5 H2(g) → H*", "its_energy_eV": {"covered": {"rev-vdW-DF2": -1.24, "r²SCAN+rVV10": -1.32, "optB88-vdW": -1.42, "RPBE": -0.91, "range": "0.51 eV, 42% of their mean size (0.18 eV without RPBE)", "signs": "agree"}, "clean": {"rev-vdW-DF2": -0.09, "r²SCAN+rVV10": -0.14, "optB88-vdW": -0.02, "RPBE": 0.07}}, "rise_from_the_clean_face_eV": {"rev-vdW-DF2": -1.15, "r²SCAN+rVV10": -1.18, "optB88-vdW": -1.4, "RPBE": -0.98, "range": "0.42 eV, 36% of their mean size (0.25 eV without RPBE)", "signs": "agree"}, "in_rev-vdW-DF2": {"bonded": "H to 1 Si", "bonded_on_the_clean_face": "H to 3 Mo", "bonds_to_the_slab_Å": {"H1–Si(s)": [1.47]}, "bader_charge_e": -0.62, "work_function_eV": {"the_layer_alone": 6.33, "with_it": 5.99}, "wavenumbers_cm-1": "703 728 2239", "to_the_nearest_spectators_Å": ["H1–O(l) 2.62", "H1–O(l) 2.65", "H1–O(l) 2.65"], "structure_Å": "H1 0.00 0.00 2.03; Si(s) -0.11 -0.29 0.59; O(l) -1.17 0.66 -0.22; O(l) 1.30 -0.21 -0.27; O(l) -0.48 -1.88 0.23"}, "notes_on_the_results": {"doubts": ["H*, with the layer, moves an atom of the slab by about 1.28 Å, so it doesn't simply lie on the face as that was cut."]}, "run_times": ["a search for a fragment's layers with the learned potential PET-MAD (104 atoms): 3,660 s on 16 vCPUs (AMD EPYC).", "anneals by molecular dynamics, and relaxations with a learned potential, and not DFT (92 atoms): 104 s on one shared H100.", "relaxations with a learned potential, and not DFT, 2 runs (92 to 93 atoms): 1 to 2 s each on one shared H100.", "rev-vdW-DF2 relaxation of a slab in our DFT code, 7 runs (92 to 93 atoms): 75 to 143 s each on 16 vCPUs (AMD EPYC, Intel Xeon).", "rev-vdW-DF2 single point on a slab in our DFT code, with a search for lower electronic states, 3 runs (92 to 93 atoms): 190 to 537 s each on 16 vCPUs (AMD EPYC, Intel Xeon).", "a search for a fragment's poses with the learned potential PET-MAD (73 atoms): 51 s on 16 vCPUs (AMD EPYC).", "a search for a fragment's poses among spectators with the learned potential PET-MAD (93 atoms): 732 s on 16 vCPUs (AMD EPYC).", "r²SCAN+rVV10 single point on a slab in our DFT code, with a search for lower electronic states, 2 runs (92 to 93 atoms): 205 to 329 s each on 16 vCPUs (AMD EPYC, Intel Xeon).", "optB88-vdW single point on a slab in our DFT code, with a search for lower electronic states, 2 runs (92 to 93 atoms): 52 to 81 s each on 16 vCPUs (AMD EPYC).", "RPBE single point on a slab in our DFT code, with a search for lower electronic states, 2 runs (92 to 93 atoms): 61 to 69 s each on 16 vCPUs (AMD EPYC, Intel Xeon).", "rev-vdW-DF2 force constants of an adsorbate by finite differences in our DFT code (93 atoms): 153 s on 16 vCPUs (Intel Xeon)."]}